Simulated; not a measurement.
{"formula": "C10H4N2S4", "space_group": "P2_1/c", "property": "effective masses", "method": {"name": "r²SCAN+rVV10 without spin–orbit coupling or phonons, as the bare bands' conductivity masses, averaged over each edge's carriers at 300 K", "program": "The DFT code and BoltzTraP2 26.3.1"}, "notes": ["A carrier's mass is the harmonic mean over directions.", "The distance to the next band is the least at one k-point, among the states within 0.1 eV of the edge.", "A density-of-states mass gives the effective density of states at 300 K, and can lie under the conductivity mass where a band isn't parabolic.", "Values are capped at 50 mₑ. A heavier mass is only rough, and the interpolation's noise can make it far too light.", "Coordinates of k are in the reciprocal axes of the conventional cell.", "The remaining notes are on the crystal's structure and ground state.", "In a crystal of molecules, the gap in r²SCAN+rVV10 was typically 35 to 45% narrower than by G₀W₀ in our tests."], "values": {"electron_mass_mₑ": 5.7, "electron_masses_by_direction_mₑ": {"at 9° from the normal to the bc plane": 4.2, "along b": 4.2, "at 9° from c": 22}, "electron_density_of_states_mass_mₑ": 5.8, "effective_density_of_conduction_states_at_300_K_per_cm3": 3.5e+20, "conduction_bottom_at": "Γ", "distance_to_the_next_conduction_band_eV": 0.0, "hole_mass_mₑ": 22, "hole_masses_by_direction_mₑ": {"along a": 8.6, "along b": "over 50", "normal to the ab plane": "over 50"}, "hole_density_of_states_mass_mₑ": 15, "effective_density_of_valence_states_at_300_K_per_cm3": 1.5e+21, "valence_top_at": "near k = (0.07, 0, 0.18)", "distance_to_the_next_valence_band_eV": 0.0}, "structure": {"cell": {"a": 3.842, "b": 16.675, "c": 9.162, "beta": 113.4}, "sites": [["C", "4e", 0.0949, 0.0255, 0.0674], ["C", "4e", 0.1562, 0.013, 0.2247], ["C", "4e", 0.3331, 0.0782, 0.3242], ["C", "4e", 0.3909, 0.2006, 0.7214], ["C", "4e", 0.4077, 0.1402, 0.2421], ["H", "4e", 0.066, 0.5408, 0.7663], ["H", "4e", 0.3992, 0.0809, 0.4504], ["N", "4e", 0.2157, 0.1463, 0.65], ["S", "4e", 0.2685, 0.1182, 0.0429], ["S", "4e", 0.3287, 0.7255, 0.1685]], "relaxed_in": "r²SCAN+rVV10", "starting_structure": "a measured one from the Crystallography Open Database"}, "ground_state": {"method": "r²SCAN+rVV10", "program": "dft", "energy_above_hull_meV_per_atom": 367, "magnetic_order": "none"}, "notes_on_the_results": {"notes": ["The valence band comes within 0.02 eV of its top at Γ too.", "Holes, whose edge lies at a point near k = (0.07, 0, 0.18): 8.61 mₑ along a, 68 along b and 170 normal to the ab plane, with a harmonic mean of 21.9. Their band comes within 0.02 eV of that edge at Γ, where the gap counts as direct. Their density-of-states mass, with all bands and valleys, is 15.0 mₑ. At the edge's own wavevector, the next band lies 0.02 eV lower. Among the states within 0.1 eV of the edge, that vertical distance falls to zero.", "The remaining notes are on the crystal's structure and ground state.", "Its volume ends 5% smaller than in the measured structure from which it began. The calculation leaves out thermal and zero-point expansion."], "on_the_method": {"known_error": "We have no test on crystals of molecules or on bands as narrow as its electrons' and holes', whose masses depend strongly on the functional, and whose real carriers often hop as small polarons."}}, "run_times": {"this_property": ["r²SCAN+rVV10 single point with band energies, 7 runs (40 atoms, 16 k-points): from 4 s (bands at 2 k-points) to 38 s (bands at 320 k-points) on 16 vCPUs (AMD EPYC), summing to 2.4 min.", "BoltzTraP2, band interpolation and Boltzmann transport (40 atoms, 4 bands, 350 irreducible k-points): 10 s on 4 vCPUs (AMD EPYC).", "Together these used 38 vCPU-minutes."]}}